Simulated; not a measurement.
{"formula": "Nd(HCO2)3", "space_group": "R3m", "property": "dielectric response", "method": {"name": "r²SCAN perturbation theory, at 0 K", "program": "our DFT code", "known_error": "In our tests against measurements, in r²SCAN, electronic permittivities of main-group and closed-shell compounds were typically 4% too high (65 crystals), and static ones under 20 were 4% off (85, mostly measured at room temperature); in oxides with 4f in the core, three electronic ones were within 7% and four static ones under 30 were 1 to 22% off, but no tested crystal was molecular or hydrogen-bonded."}, "notes": ["Harmonic stretches of bonds to H lie several per cent above the real ones.", "Any group that turns in the real crystal, and would add to the static permittivity, is held here in one orientation.", "The indices and the reflectance, at normal incidence, hold well below the gap and above the vibrations, and the polarisability is by Clausius and Mossotti's relation. A single permittivity is a mean over directions, and the single index and the reflectance follow from the mean electronic permittivity. The principal indices are listed lowest first, and the birefringence is their spread.", "Tensors have x along a and y in the plane of a and b, and a Born tensor is that of the atom at its site's listed position, with a row for each direction of the field. An element's sites are numbered in the structure's order.", "The listed frequencies are harmonic, at Γ and transverse, with each degenerate set given once. Stability away from Γ wasn't calculated.", "The static permittivity is for a cell that keeps its shape, so it leaves out any part from a piezoelectric strain.", "The remaining notes are on the crystal's structure and ground state.", "Nd is calculated as trivalent, with its 4f electrons held in the core, so their moment and levels are left out. Its PAW file is pslibrary's, regenerated with an added f projector that was set by agreement with VASP.", "The gap in r²SCAN is usually too narrow, but the 4f levels that are left out, above all Pr's and Tb's, can really lie inside a wide gap, and make the real one narrower still."], "values": {"static_permittivity": 6.77, "electronic_permittivity": 2.93, "ionic_permittivity": 3.84, "refractive_index": 1.71, "principal_refractive_indices": [1.701, 1.716, 1.716], "birefringence": 0.015, "reflectance_below_the_gap": 0.069, "electronic_polarisability_Å3_per_formula_unit": 12.3, "static_permittivity_tensor": [[7.31, 0, 0], [0, 7.31, 0], [0, 0, 5.7]], "electronic_permittivity_tensor": [[2.95, 0, 0], [0, 2.95, 0], [0, 0, 2.89]], "born_charges_e": [{"site": "Nd", "mean": 4.16, "tensor": [[4.26, 0, 0], [0, 4.26, 0], [0, 0, 3.96]]}, {"site": "H", "mean": 0.11, "tensor": [[0.06, 0.06, -0.02], [0.06, 0.13, 0.01], [-0.02, 0.01, 0.15]]}, {"site": "C", "mean": 1.57, "tensor": [[2.48, -1.24, 0.77], [-1.24, 1.05, -0.44], [0.51, -0.3, 1.19]]}, {"site": "O1", "mean": -1.49, "tensor": [[-1.97, 0.79, -0.96], [0.79, -1.06, 0.56], [-0.4, 0.23, -1.43]]}, {"site": "O2", "mean": -1.59, "tensor": [[-2.29, 0.9, 0.2], [0.9, -1.25, -0.12], [-0.22, 0.12, -1.22]]}], "infrared_active_frequencies_cm-1": [130, 164, 169, 190, 232, 258, 260, 288, 290, 783, 784, 1104, 1380, 1385, 1430, 1450, 1598, 1599, 3039, 3041], "permittivity_that_each_adds": [0.36, 0.14, 0.74, 0.05, 2.09, 0.0, 0.05, 0.06, 0.0, 0.0, 0.04, 0.0, 0.01, 0.02, 0.01, 0.04, 0.2, 0.02, 0.0, 0.0], "other_optical_frequencies_cm-1": [127, 211, 277, 1093], "highest_polar_longitudinal_frequency_cm-1": 3041}, "structure": {"cell": {"a": 10.588, "c": 4.082}, "sites": [["Nd", "3a", 0, 0, 0], ["H", "9b", 0.1613, 0.8387, 0.4634], ["C", "9b", 0.1802, 0.8198, 0.2082], ["O", "9b", 0.1339, 0.8661, 0.983], ["O", "9b", 0.2485, 0.7515, 0.1628]], "relaxed_in": "r²SCAN", "starting_structure": "a measured one from the Crystallography Open Database"}, "ground_state": {"method": "r²SCAN", "program": "our DFT code", "energy_above_hull_meV_per_atom": 122, "magnetic_order_without_4f_moments": "none"}, "notes_on_the_results": {"notes": ["Of the 3.84 that the ions add to the mean permittivity, 2.09 comes from the vibration at 232 cm⁻¹ (kinetic energy 51% O, 26% Nd and 14% C), 0.74 from that at 169 cm⁻¹ (45% Nd, 38% O and 15% C) and 0.36 from that at 130 cm⁻¹ (62% O, 21% C and 14% Nd). The polar vibrations' mean frequency, weighted by what each adds and taken over inverse squares, is 202 cm⁻¹.", "The lowest optical vibration's kinetic energy is 90% O, and the highest one's 92% H."]}, "run_times": {"this_property": ["Our DFT code, r²SCAN DFPT Γ-point phonons, permittivity and Born charges with their ground state (13 atoms, 112 k-points): 5.6 min on 4 vCPUs (Intel Xeon 6975P-C)."]}}